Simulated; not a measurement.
{"formula": "CrRuIr4", "space_group": "C2/m", "property": "orbital make-up of the electronic states", "method": {"name": "r²SCAN, with Löwdin's projections of the states", "program": "our DFT code", "known_error": "In our tests on 61 crystals, our DFT code and VASP agreed within 0.05 eV on a centre and 1 point on a share nine times in ten, but another choice of orbitals often changes a share by 10 to 60% of itself, and typically moves a centre by 0.1 eV, or by 0.3 for an early metal's d and 0.7 for a metal's p."}, "notes": ["Our DFT code projects the states on free atoms' orbitals, made orthogonal by Löwdin's method, and our own script averages over energy, so counts and shares are approximate.", "A shell's centre is the mean energy of the middle 80% of its filled states, over all its element's atoms, and its marks are the means around their 10% and 90% points. Its count includes its share of the bonds, so a formally empty shell has one too.", "Energies are from the Fermi level, and states are counted down to −12 eV, or −17 for Cr 3d. A shell may have gaps between its marks, so its centre is a mean and needn't be a level. Weight in a distant band can pull a mark far out, and the centre too.", "Densities of states are of both spins, and are converged to about 5%, except beside narrow peaks and in dips. Those at the Fermi level are averaged over about 0.1 eV, so beside a steep edge they take in its tail.", "The rest of the states lies in shells that aren't named, such as most elements' outer s, or in no orbital, as between the atoms. Most metals' empty p shells aren't projected on, so their neighbours' counts and shares take in part of that weight.", "These states are calculated without spin–orbit coupling, which would split Ir 5d.", "The remaining notes are on the crystal's structure and ground state.", "r²SCAN puts the magnetic metals Cr, Fe and Co too low in energy beside many of their compounds, so one that has been made can seem unstable, most of all where that element is among its competing phases.", "r²SCAN can give a metal moments that are too large, or that the real one lacks, and can choose the wrong order."], "caution": "The crystal's structure or ground state is in some doubt; see the notes after the results.", "structure": {"cell": {"a": 4.672, "b": 8.099, "c": 4.669, "beta": 109.7}, "sites": [["Cr", "2a", 0, 0, 0], ["Ru", "2d", 0, 0.5, 0.5], ["Ir", "4g", 0, 0.3354, 0], ["Ir", "4h", 0, 0.1653, 0.5]], "relaxed_in": "r²SCAN", "starting_structure": "a calculated one from the Alexandria database"}, "values": {"filled_shells": {"Cr 3d": {"electrons_per_atom": 5.0, "centre_eV": -2.3, "lower_mark_eV": -5.6, "upper_mark_eV": -0.5}, "Ru 4d": {"electrons_per_atom": 7.2, "centre_eV": -3.2, "lower_mark_eV": -6.3, "upper_mark_eV": -0.8}, "Ir 5d": {"electrons_per_atom": 7.8, "centre_eV": -3.78, "lower_mark_eV": -6.4, "upper_mark_eV": -0.9}}, "states_at_the_fermi_level_per_eV_per_atom": 0.9, "mean_states_per_eV_per_atom_in_ranges_from_the_fermi_level": {"−1.5 to 0 eV": 1.05, "−0.3 to 0 eV": 0.88, "0 to 0.3 eV": 0.86, "0 to 1.5 eV": 0.93}, "shares_at_the_fermi_level_percent": {"Ir 5d": 64, "Ru 4d": 15, "Cr 3d": 15, "the rest": 6}, "states_at_the_fermi_level_per_eV_per_atom_of_its_element": {"Cr 3d": 0.81, "Ru 4d": 0.82, "Ir 5d": 0.87}}, "ground_state": {"method": "r²SCAN", "program": "our DFT code", "energy_above_hull_meV_per_atom": 79, "magnetic_order": "antiferromagnetic"}, "notes_on_the_results": {"notes": ["Within 1.5 eV of the Fermi level the density of states, per eV and atom and averaged over about 0.1 eV, is highest (1.23) at +1.05 eV. Within 1.5 eV of the Fermi level it is lowest (0.72) at +0.40 eV.", "The remaining notes are on the crystal's structure and ground state.", "In its magnetic order, a distortion shifts atoms by up to 0.01 Å, which is averaged out in the structure that is given."]}, "run_times": {"this_property": ["Our DFT code, r²SCAN single point with density of states (12 atoms, 280 k-points, 1,950-point k-mesh for the density of states, spin-polarised): 2.8 min on 16 vCPUs (Intel Xeon)."]}}